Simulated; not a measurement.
{"material": "amorphous Ta₀.₆Ti₀.₄O₁.₉₇N₀.₂₂ on 4H-SiC", "family": "amorphous insulators on GaN and silicon carbide", "design": {"channel": "4H-SiC", "host": "Ta", "guest": "Ti", "share": 0.4, "nitrogen": 0.1}, "what": "one periodic stack of amorphous Ta₀.₆Ti₀.₄O₁.₉₇N₀.₂₂ and 4H-SiC(0001), with two interfaces", "formula": "Ta18Ti12C120H24N8O69Si120", "method": "Quenched from the melt with the learned potential PET-MAD, and partly relaxed in r²SCAN with the channel's inner planes held. The barriers use this stack's line-up, HSE06 edges for the channel, and dielectric-dependent PBE0 edges for the vibrating glass. The channel is two mirrored halves, whose backs are capped with hydrogen and face each other across a gap.", "check_against_measurements": {"summary": "Barriers for holes were compared with 18 photoemission values from three groups, mostly of simple oxides on GaN. A change of insulator within one group's values was 0.63 eV off, against 1.03 eV for predicting no change, but among the metal oxides alone it was hardly better than predicting no change. Barriers for electrons failed the same check (1.6 eV off, no better than no change), and oxynitrides, the interface's own dipole and the other properties are unchecked.", "properties": {"barrier for holes": {"bar": "missed, with an error in a change of 0.63 eV, where 0.5 was allowed and predicting no change gives 1.03", "least_change_taken_as_resolved": "0.65 eV"}}, "failed": {"barrier for electrons": "an error in a change of 1.63 eV, against a bar of 0.50 and 1.60 for predicting no change"}}, "caveats": ["The hybrid's gaps of these glasses can miss those of real films by about 2 eV either way. Silica's is 9.9 eV against a measured 8.9 (Afanas'ev and Stesmans, 2000), and MgO's barriers on GaN are 2.3 eV for holes and 0.1 for electrons, against a measured 1.2 and 2.8 (Supardan and colleagues, 2019)."], "caution": "Some of these results are doubtful; see the notes after them.", "quench_ps": 13.8, "barriers_ev": {"electrons": -0.211, "holes": 1.648}, "r2scan_gap_at_one_k_point_ev": 2.066, "largest_force_left_ev_angstrom": 0.081, "structure_from_learned_potential": {"lattice_angstrom": [[9.228, 5.328, 0.0], [-9.228, 5.328, 0.0], [0.0, 0.0, 44.479]], "sites_fractional": [["Si", 0.9915, 0.499, 0.6169], ["Si", 0.1682, 0.8424, 0.616], ["Si", 0.0015, 0.0056, 0.6168], ["Si", 0.1656, 0.3379, 0.6161], ["Si", 0.3296, 0.6691, 0.6159], ["Si", 0.331, 0.1706, 0.6166], ["Si", 0.4958, 0.5049, 0.6161], ["Si", 0.6684, 0.8382, 0.6161], ["Si", 0.4998, 0.0035, 0.6154], ["Si", 0.6627, 0.3374, 0.6131], ["Si", 0.8359, 0.6744, 0.6154], ["Si", 0.8287, 0.1706, 0.6179], ["C", 0.1621, 0.6687, 0.6033], ["C", 0.3357, 0.0067, 0.6015], ["C", 0.1656, 0.1714, 0.6023], ["C", 0.3303, 0.5041, 0.6014], ["C", 0.4989, 0.8347, 0.6023], ["C", 0.4955, 0.3379, 0.602], ["C", 0.6653, 0.67, 0.6025], ["C", 0.8338, 0.0056, 0.6028], ["C", 0.6649, 0.1694, 0.6013], ["C", 0.8314, 0.5051, 0.6012], ["C", 0.0016, 0.8402, 0.6014], ["C", 0.9971, 0.3349, 0.603], ["Si", 0.1655, 0.6666, 0.5601], ["Si", 0.3339, 0.0015, 0.5594], ["Si", 0.1662, 0.1672, 0.5597], ["Si", 0.3326, 0.5007, 0.5593], ["Si", 0.4997, 0.8332, 0.5596], ["Si", 0.4986, 0.3339, 0.5594], ["Si", 0.6663, 0.6672, 0.5597], ["Si", 0.8337, 0.0013, 0.56], ["Si", 0.6665, 0.1666, 0.5593], ["Si", 0.8336, 0.5013, 0.5592], ["Si", 0.0005, 0.8348, 0.5594], ["Si", 0.9993, 0.3332, 0.56], ["C", 0.1667, 0.5, 0.5455], ["C", 0.3333, 0.8333, 0.5455], ["C", 0.1667, 1.0, 0.5455], ["C", 0.3333, 0.3333, 0.5455], ["C", 0.5, 0.6667, 0.5455], ["C", 0.5, 0.1667, 0.5455], ["C", 0.6667, 0.5, 0.5455], ["C", 0.8333, 0.8333, 0.5455], ["C", 0.6667, 1.0, 0.5455], ["C", 0.8333, 0.3333, 0.5455], ["C", 0.0, 0.6667, 0.5455], ["C", 0.0, 0.1667, 0.5455], ["Si", 0.1667, 0.5, 0.5029], ["Si", 0.3333, 0.8333, 0.5029], ["Si", 0.1667, 1.0, 0.5029], ["Si", 0.3333, 0.3333, 0.5029], ["Si", 0.5, 0.6667, 0.5029], ["Si", 0.5, 0.1667, 0.5029], ["Si", 0.6667, 0.5, 0.5029], ["Si", 0.8333, 0.8333, 0.5029], ["Si", 0.6667, 1.0, 0.5029], ["Si", 0.8333, 0.3333, 0.5029], ["Si", 0.0, 0.6667, 0.5029], ["Si", 0.0, 0.1667, 0.5029], ["C", 0.1667, 0.6667, 0.4887], ["C", 0.3333, 0.0, 0.4887], ["C", 0.1667, 0.1667, 0.4887], ["C", 0.3333, 0.5, 0.4887], ["C", 0.5, 0.8333, 0.4887], ["C", 0.5, 0.3333, 0.4887], ["C", 0.6667, 0.6667, 0.4887], ["C", 0.8333, 0.0, 0.4887], ["C", 0.6667, 0.1667, 0.4887], ["C", 0.8333, 0.5, 0.4887], ["C", 0.0, 0.8333, 0.4887], ["C", 0.0, 0.3333, 0.4887], ["Si", 0.1667, 0.6667, 0.4463], ["Si", 0.3333, 0.0, 0.4463], ["Si", 0.1667, 0.1667, 0.4463], ["Si", 0.3333, 0.5, 0.4463], ["Si", 0.5, 0.8333, 0.4463], ["Si", 0.5, 0.3333, 0.4463], ["Si", 0.6667, 0.6667, 0.4463], ["Si", 0.8333, 0.0, 0.4463], ["Si", 0.6667, 0.1667, 0.4463], ["Si", 0.8333, 0.5, 0.4463], ["Si", 0.0, 0.8333, 0.4463], ["Si", 0.0, 0.3333, 0.4463], ["C", 1.0, 0.5, 0.4323], ["C", 0.1667, 0.8333, 0.4323], ["C", 0.0, 0.0, 0.4323], ["C", 0.1667, 0.3333, 0.4323], ["C", 0.3333, 0.6667, 0.4323], ["C", 0.3333, 0.1667, 0.4323], ["C", 0.5, 0.5, 0.4323], ["C", 0.6667, 0.8333, 0.4323], ["C", 0.5, 1.0, 0.4323], ["C", 0.6667, 0.3333, 0.4323], ["C", 0.8333, 0.6667, 0.4323], ["C", 0.8333, 0.1667, 0.4323], ["Si", 1.0, 0.5, 0.3897], ["Si", 0.1667, 0.8333, 0.3897], ["Si", 0.0, 0.0, 0.3897], ["Si", 0.1667, 0.3333, 0.3897], ["Si", 0.3333, 0.6667, 0.3897], ["Si", 0.3333, 0.1667, 0.3897], ["Si", 0.5, 0.5, 0.3897], ["Si", 0.6667, 0.8333, 0.3897], ["Si", 0.5, 1.0, 0.3897], ["Si", 0.6667, 0.3333, 0.3897], ["Si", 0.8333, 0.6667, 0.3897], ["Si", 0.8333, 0.1667, 0.3897], ["C", 0.1667, 0.6667, 0.3755], ["C", 0.3333, 0.0, 0.3755], ["C", 0.1667, 0.1667, 0.3755], ["C", 0.3333, 0.5, 0.3755], ["C", 0.5, 0.8333, 0.3755], ["C", 0.5, 0.3333, 0.3755], ["C", 0.6667, 0.6667, 0.3755], ["C", 0.8333, 0.0, 0.3755], ["C", 0.6667, 0.1667, 0.3755], ["C", 0.8333, 0.5, 0.3755], ["C", 0.0, 0.8333, 0.3755], ["C", 0.0, 0.3333, 0.3755], ["H", 0.1667, 0.6667, 0.3514], ["H", 0.3333, 0.0, 0.3514], ["H", 0.1667, 0.1667, 0.3514], ["H", 0.3333, 0.5, 0.3514], ["H", 0.5, 0.8333, 0.3514], ["H", 0.5, 0.3333, 0.3514], ["H", 0.6667, 0.6667, 0.3514], ["H", 0.8333, 0.0, 0.3514], ["H", 0.6667, 0.1667, 0.3514], ["H", 0.8333, 0.5, 0.3514], ["H", 0.0, 0.8333, 0.3514], ["H", 0.0, 0.3333, 0.3514], ["Si", 0.0004, 0.501, 0.001], ["Si", 0.1666, 0.8325, 0.0007], ["Si", 0.9975, 0.9996, 0.0018], ["Si", 0.1655, 0.3349, 0.0001], ["Si", 0.3325, 0.6676, 0.0], ["Si", 0.3334, 0.1661, 0.9975], ["Si", 0.4967, 0.501, 0.9997], ["Si", 0.6646, 0.8338, 0.001], ["Si", 0.5029, 0.0016, 0.0002], ["Si", 0.6692, 0.3347, 0.9993], ["Si", 0.8308, 0.6625, 0.9996], ["Si", 0.8341, 0.1694, 0.0005], ["C", 0.1668, 0.667, 0.0148], ["C", 0.3343, 0.0007, 0.0132], ["C", 0.1671, 0.1675, 0.0133], ["C", 0.3315, 0.5004, 0.0143], ["C", 0.4985, 0.8337, 0.0147], ["C", 0.5004, 0.3342, 0.0126], ["C", 0.6659, 0.6665, 0.0136], ["C", 0.8315, 0.0012, 0.0146], ["C", 0.6669, 0.1679, 0.0142], ["C", 0.8331, 0.4996, 0.0147], ["C", 0.9984, 0.8319, 0.0137], ["C", 0.9999, 0.3336, 0.0148], ["Si", 0.1669, 0.6667, 0.0568], ["Si", 0.3337, 0.0004, 0.0562], ["Si", 0.1673, 0.1673, 0.0562], ["Si", 0.3329, 0.5001, 0.0566], ["Si", 0.4994, 0.8334, 0.0568], ["Si", 0.5, 0.3334, 0.0558], ["Si", 0.6664, 0.6663, 0.0564], ["Si", 0.8329, 0.0004, 0.0569], ["Si", 0.6667, 0.1671, 0.0566], ["Si", 0.8331, 0.4997, 0.0567], ["Si", 0.9995, 0.8326, 0.0565], ["Si", 0.0, 0.3333, 0.0568], ["C", 0.1667, 0.5, 0.0706], ["C", 0.3333, 0.8333, 0.0706], ["C", 0.1667, 1.0, 0.0706], ["C", 0.3333, 0.3333, 0.0706], ["C", 0.5, 0.6667, 0.0706], ["C", 0.5, 0.1667, 0.0706], ["C", 0.6667, 0.5, 0.0706], ["C", 0.8333, 0.8333, 0.0706], ["C", 0.6667, 1.0, 0.0706], ["C", 0.8333, 0.3333, 0.0706], ["C", 0.0, 0.6667, 0.0706], ["C", 0.0, 0.1667, 0.0706], ["Si", 0.1667, 0.5, 0.1132], ["Si", 0.3333, 0.8333, 0.1132], ["Si", 0.1667, 1.0, 0.1132], ["Si", 0.3333, 0.3333, 0.1132], ["Si", 0.5, 0.6667, 0.1132], ["Si", 0.5, 0.1667, 0.1132], ["Si", 0.6667, 0.5, 0.1132], ["Si", 0.8333, 0.8333, 0.1132], ["Si", 0.6667, 1.0, 0.1132], ["Si", 0.8333, 0.3333, 0.1132], ["Si", 0.0, 0.6667, 0.1132], ["Si", 0.0, 0.1667, 0.1132], ["C", 0.1667, 0.6667, 0.1274], ["C", 0.3333, 0.0, 0.1274], ["C", 0.1667, 0.1667, 0.1274], ["C", 0.3333, 0.5, 0.1274], ["C", 0.5, 0.8333, 0.1274], ["C", 0.5, 0.3333, 0.1274], ["C", 0.6667, 0.6667, 0.1274], ["C", 0.8333, 0.0, 0.1274], ["C", 0.6667, 0.1667, 0.1274], ["C", 0.8333, 0.5, 0.1274], ["C", 0.0, 0.8333, 0.1274], ["C", 0.0, 0.3333, 0.1274], ["Si", 0.1667, 0.6667, 0.1698], ["Si", 0.3333, 0.0, 0.1698], ["Si", 0.1667, 0.1667, 0.1698], ["Si", 0.3333, 0.5, 0.1698], ["Si", 0.5, 0.8333, 0.1698], ["Si", 0.5, 0.3333, 0.1698], ["Si", 0.6667, 0.6667, 0.1698], ["Si", 0.8333, 0.0, 0.1698], ["Si", 0.6667, 0.1667, 0.1698], ["Si", 0.8333, 0.5, 0.1698], ["Si", 0.0, 0.8333, 0.1698], ["Si", 0.0, 0.3333, 0.1698], ["C", 1.0, 0.5, 0.1839], ["C", 0.1667, 0.8333, 0.1839], ["C", 0.0, 0.0, 0.1839], ["C", 0.1667, 0.3333, 0.1839], ["C", 0.3333, 0.6667, 0.1839], ["C", 0.3333, 0.1667, 0.1839], ["C", 0.5, 0.5, 0.1839], ["C", 0.6667, 0.8333, 0.1839], ["C", 0.5, 1.0, 0.1839], ["C", 0.6667, 0.3333, 0.1839], ["C", 0.8333, 0.6667, 0.1839], ["C", 0.8333, 0.1667, 0.1839], ["Si", 1.0, 0.5, 0.2264], ["Si", 0.1667, 0.8333, 0.2264], ["Si", 0.0, 0.0, 0.2264], ["Si", 0.1667, 0.3333, 0.2264], ["Si", 0.3333, 0.6667, 0.2264], ["Si", 0.3333, 0.1667, 0.2264], ["Si", 0.5, 0.5, 0.2264], ["Si", 0.6667, 0.8333, 0.2264], ["Si", 0.5, 1.0, 0.2264], ["Si", 0.6667, 0.3333, 0.2264], ["Si", 0.8333, 0.6667, 0.2264], ["Si", 0.8333, 0.1667, 0.2264], ["C", 0.1667, 0.6667, 0.2406], ["C", 0.3333, 0.0, 0.2406], ["C", 0.1667, 0.1667, 0.2406], ["C", 0.3333, 0.5, 0.2406], ["C", 0.5, 0.8333, 0.2406], ["C", 0.5, 0.3333, 0.2406], ["C", 0.6667, 0.6667, 0.2406], ["C", 0.8333, 0.0, 0.2406], ["C", 0.6667, 0.1667, 0.2406], ["C", 0.8333, 0.5, 0.2406], ["C", 0.0, 0.8333, 0.2406], ["C", 0.0, 0.3333, 0.2406], ["H", 0.1667, 0.6667, 0.2647], ["H", 0.3333, 0.0, 0.2647], ["H", 0.1667, 0.1667, 0.2647], ["H", 0.3333, 0.5, 0.2647], ["H", 0.5, 0.8333, 0.2647], ["H", 0.5, 0.3333, 0.2647], ["H", 0.6667, 0.6667, 0.2647], ["H", 0.8333, 0.0, 0.2647], ["H", 0.6667, 0.1667, 0.2647], ["H", 0.8333, 0.5, 0.2647], ["H", 0.0, 0.8333, 0.2647], ["H", 0.0, 0.3333, 0.2647], ["O", 0.8995, 0.8291, 0.7435], ["Ta", 0.6647, 0.8408, 0.8779], ["Ta", 0.3427, 0.175, 0.9189], ["O", 0.8422, 0.1832, 0.9634], ["Ti", 0.6494, 0.1291, 0.7509], ["O", 0.6855, 0.8553, 0.6533], ["O", 0.034, 0.8794, 0.6979], ["O", 0.0019, 0.397, 0.7595], ["N", 0.0906, 0.1611, 0.7827], ["Ti", 0.3641, 0.5135, 0.9334], ["N", 0.8319, 0.8631, 0.7938], ["O", 0.8291, 0.3275, 0.9172], ["O", 0.8491, 0.6969, 0.6516], ["O", 0.1621, 0.712, 0.8569], ["O", 0.4681, 0.2956, 0.8611], ["Ti", 0.6623, 0.1568, 0.9326], ["O", 0.2146, 0.1702, 0.7176], ["Ta", 0.7533, 0.8722, 0.7531], ["O", 0.8057, 0.85, 0.9078], ["O", 0.7934, 0.9479, 0.7077], ["N", 0.8029, 0.1728, 0.6567], ["Ta", 0.9101, 0.7238, 0.7785], ["O", 0.2245, 0.0031, 0.7615], ["Ta", 0.606, 0.5001, 0.7203], ["O", 0.0289, 0.7793, 0.8138], ["O", 0.6605, 0.339, 0.6495], ["O", 0.6531, 0.8363, 0.9643], ["O", 0.9123, 0.4702, 0.7089], ["O", 0.7551, 0.0479, 0.7622], ["Ta", 0.3289, 0.1324, 0.8382], ["O", 0.6064, 0.4829, 0.819], ["Ti", 0.069, 0.3417, 0.7909], ["O", 0.0085, 0.0064, 0.654], ["O", 0.1911, 0.735, 0.7071], ["O", 0.4285, 0.5029, 0.7104], ["O", 0.6383, 0.6643, 0.8634], ["Ta", 0.9545, 0.042, 0.8166], ["O", 0.3259, 0.6664, 0.6541], ["O", 0.6774, 0.4907, 0.907], ["O", 0.565, 0.7115, 0.7528], ["O", 0.3225, 0.8186, 0.9108], ["Ta", 0.9629, 0.0096, 0.9243], ["Ta", 0.2579, 0.1995, 0.7596], ["N", 0.3312, 0.16, 0.9595], ["Ta", 0.1589, 0.6833, 0.9352], ["O", 0.9806, 0.9931, 0.9652], ["Ta", 0.3351, 0.8708, 0.867], ["Ti", 0.5107, 0.8299, 0.9406], ["O", 0.1699, 0.5037, 0.9162], ["O", 0.1809, 0.3571, 0.6534], ["O", 0.7175, 0.5643, 0.758], ["O", 0.2875, 0.694, 0.7557], ["Ti", 0.3248, 0.8507, 0.676], ["O", 0.1305, 0.0816, 0.8389], ["Ta", 0.9906, 0.5899, 0.8302], ["Ta", 0.2769, 0.8796, 0.7415], ["N", 0.0076, 0.5027, 0.9624], ["Ti", 0.8693, 0.8312, 0.6803], ["O", 0.3437, 0.3532, 0.9129], ["Ta", 0.0755, 0.5554, 0.7315], ["Ta", 0.6705, 0.9885, 0.6826], ["O", 0.6633, 0.2625, 0.7769], ["Ti", 0.1942, 0.0456, 0.6832], ["O", 0.4671, 0.9833, 0.7565], ["O", 0.9882, 0.6398, 0.9151], ["O", 0.5046, 0.9877, 0.6525], ["O", 0.4771, 0.5054, 0.9631], ["O", 0.1342, 0.0328, 0.9114], ["N", 0.8296, 0.5054, 0.8556], ["O", 0.0652, 0.7153, 0.7551], ["O", 0.7201, 0.6725, 0.7011], ["N", 0.1982, 0.8704, 0.6534], ["O", 0.3645, 0.9801, 0.829], ["Ti", 0.3224, 0.5034, 0.6746], ["O", 0.2083, 0.5066, 0.712], ["O", 0.6856, 0.3352, 0.9624], ["O", 0.9551, 0.471, 0.653], ["O", 0.4967, 0.8654, 0.7017], ["O", 0.0817, 0.4819, 0.8177], ["O", 0.271, 0.426, 0.7694], ["O", 0.158, 0.343, 0.9628], ["O", 0.92, 0.1971, 0.8156], ["Ti", 0.3635, 0.5798, 0.7447], ["N", 0.3365, 0.6761, 0.9609], ["O", 0.3844, 0.2263, 0.8004], ["O", 0.9784, 0.1815, 0.9119], ["O", 0.4948, 0.6854, 0.9134], ["O", 0.5246, 0.0061, 0.9629], ["O", 0.4745, 0.5116, 0.6527], ["O", 0.4981, 0.8467, 0.8614], ["O", 0.1631, 0.8169, 0.9639], ["O", 0.8193, 0.6395, 0.9631], ["O", 0.5291, 0.1796, 0.9152], ["Ta", 0.6476, 0.4875, 0.8629], ["O", 0.702, 0.1624, 0.7092], ["O", 0.4704, 0.3559, 0.7528], ["Ti", 0.6097, 0.398, 0.7853], ["Ti", 0.8084, 0.5082, 0.9344], ["O", 0.6428, 0.3692, 0.7028], ["O", 0.8111, 0.9641, 0.8526], ["O", 0.3162, 0.0336, 0.88], ["O", 0.3169, 0.1684, 0.6532], ["Ta", 0.7894, 0.3339, 0.6775], ["Ta", 0.0048, 0.3497, 0.9361], ["O", 0.6431, 0.9864, 0.9125], ["O", 0.33, 0.9994, 0.7051], ["O", 0.8562, 0.5327, 0.7952]]}, "structure_after_r2scan": {"lattice_angstrom": [[9.228, 5.328, 0.0], [-9.228, 5.328, 0.0], [0.0, 0.0, 44.479]], "sites_fractional": [["Si", 0.9918, 0.4953, 0.6166], ["Si", 0.1687, 0.8381, 0.6161], ["Si", 0.0019, 0.0015, 0.6167], ["Si", 0.1666, 0.3348, 0.6161], ["Si", 0.3305, 0.6653, 0.6159], ["Si", 0.3313, 0.1667, 0.6167], ["Si", 0.4972, 0.502, 0.6158], ["Si", 0.6693, 0.8345, 0.6158], ["Si", 0.5007, 0.9997, 0.6156], ["Si", 0.6634, 0.3336, 0.6135], ["Si", 0.8356, 0.6698, 0.615], ["Si", 0.8292, 0.1665, 0.6177], ["C", 0.1626, 0.6651, 0.6034], ["C", 0.3361, 0.0031, 0.6017], ["C", 0.1661, 0.1682, 0.6024], ["C", 0.3312, 0.501, 0.6013], ["C", 0.4995, 0.8315, 0.6023], ["C", 0.4965, 0.3345, 0.6023], ["C", 0.6661, 0.6671, 0.6022], ["C", 0.8345, 0.0023, 0.6028], ["C", 0.6651, 0.1662, 0.6013], ["C", 0.8314, 0.5013, 0.6012], ["C", 0.0021, 0.8365, 0.6014], ["C", 0.9982, 0.3319, 0.6029], ["Si", 0.1655, 0.6659, 0.5601], ["Si", 0.3341, 0.0009, 0.5596], ["Si", 0.1663, 0.1667, 0.5598], ["Si", 0.3328, 0.5002, 0.5593], ["Si", 0.4999, 0.8326, 0.5596], ["Si", 0.4988, 0.3332, 0.5595], ["Si", 0.6663, 0.6666, 0.5596], ["Si", 0.8339, 0.0009, 0.5599], ["Si", 0.6663, 0.166, 0.5593], ["Si", 0.8334, 0.5005, 0.5592], ["Si", 0.0007, 0.8342, 0.5594], ["Si", 0.9994, 0.3325, 0.56], ["C", 0.1667, 0.5, 0.5455], ["C", 0.3333, 0.8333, 0.5455], ["C", 0.1667, 1.0, 0.5455], ["C", 0.3333, 0.3333, 0.5455], ["C", 0.5, 0.6667, 0.5455], ["C", 0.5, 0.1667, 0.5455], ["C", 0.6667, 0.5, 0.5455], ["C", 0.8333, 0.8333, 0.5455], ["C", 0.6667, 1.0, 0.5455], ["C", 0.8333, 0.3333, 0.5455], ["C", 0.0, 0.6667, 0.5455], ["C", 0.0, 0.1667, 0.5455], ["Si", 0.1667, 0.5, 0.5029], ["Si", 0.3333, 0.8333, 0.5029], ["Si", 0.1667, 1.0, 0.5029], ["Si", 0.3333, 0.3333, 0.5029], ["Si", 0.5, 0.6667, 0.5029], ["Si", 0.5, 0.1667, 0.5029], ["Si", 0.6667, 0.5, 0.5029], ["Si", 0.8333, 0.8333, 0.5029], ["Si", 0.6667, 1.0, 0.5029], ["Si", 0.8333, 0.3333, 0.5029], ["Si", 0.0, 0.6667, 0.5029], ["Si", 0.0, 0.1667, 0.5029], ["C", 0.1667, 0.6667, 0.4887], ["C", 0.3333, 0.0, 0.4887], ["C", 0.1667, 0.1667, 0.4887], ["C", 0.3333, 0.5, 0.4887], ["C", 0.5, 0.8333, 0.4887], ["C", 0.5, 0.3333, 0.4887], ["C", 0.6667, 0.6667, 0.4887], ["C", 0.8333, 0.0, 0.4887], ["C", 0.6667, 0.1667, 0.4887], ["C", 0.8333, 0.5, 0.4887], ["C", 0.0, 0.8333, 0.4887], ["C", 0.0, 0.3333, 0.4887], ["Si", 0.1667, 0.6667, 0.4463], ["Si", 0.3333, 0.0, 0.4463], ["Si", 0.1667, 0.1667, 0.4463], ["Si", 0.3333, 0.5, 0.4463], ["Si", 0.5, 0.8333, 0.4463], ["Si", 0.5, 0.3333, 0.4463], ["Si", 0.6667, 0.6667, 0.4463], ["Si", 0.8333, 0.0, 0.4463], ["Si", 0.6667, 0.1667, 0.4463], ["Si", 0.8333, 0.5, 0.4463], ["Si", 0.0, 0.8333, 0.4463], ["Si", 0.0, 0.3333, 0.4463], ["C", 1.0, 0.5, 0.4323], ["C", 0.1667, 0.8333, 0.4323], ["C", 0.0, 0.0, 0.4323], ["C", 0.1667, 0.3333, 0.4323], ["C", 0.3333, 0.6667, 0.4323], ["C", 0.3333, 0.1667, 0.4323], ["C", 0.5, 0.5, 0.4323], ["C", 0.6667, 0.8333, 0.4323], ["C", 0.5, 1.0, 0.4323], ["C", 0.6667, 0.3333, 0.4323], ["C", 0.8333, 0.6667, 0.4323], ["C", 0.8333, 0.1667, 0.4323], ["Si", 1.0, 0.5, 0.3897], ["Si", 0.1667, 0.8333, 0.3897], ["Si", 0.0, 0.0, 0.3897], ["Si", 0.1667, 0.3333, 0.3897], ["Si", 0.3333, 0.6667, 0.3897], ["Si", 0.3333, 0.1667, 0.3897], ["Si", 0.5, 0.5, 0.3897], ["Si", 0.6667, 0.8333, 0.3897], ["Si", 0.5, 1.0, 0.3897], ["Si", 0.6667, 0.3333, 0.3897], ["Si", 0.8333, 0.6667, 0.3897], ["Si", 0.8333, 0.1667, 0.3897], ["C", 0.1667, 0.6667, 0.3755], ["C", 0.3333, 0.0, 0.3755], ["C", 0.1667, 0.1667, 0.3755], ["C", 0.3333, 0.5, 0.3755], ["C", 0.5, 0.8333, 0.3755], ["C", 0.5, 0.3333, 0.3755], ["C", 0.6667, 0.6667, 0.3755], ["C", 0.8333, 0.0, 0.3755], ["C", 0.6667, 0.1667, 0.3755], ["C", 0.8333, 0.5, 0.3755], ["C", 0.0, 0.8333, 0.3755], ["C", 0.0, 0.3333, 0.3755], ["H", 0.1667, 0.6667, 0.3514], ["H", 0.3333, 0.0, 0.3514], ["H", 0.1667, 0.1667, 0.3514], ["H", 0.3333, 0.5, 0.3514], ["H", 0.5, 0.8333, 0.3514], ["H", 0.5, 0.3333, 0.3514], ["H", 0.6667, 0.6667, 0.3514], ["H", 0.8333, 0.0, 0.3514], ["H", 0.6667, 0.1667, 0.3514], ["H", 0.8333, 0.5, 0.3514], ["H", 0.0, 0.8333, 0.3514], ["H", 0.0, 0.3333, 0.3514], ["Si", 0.0014, 0.4996, 0.0007], ["Si", 0.1677, 0.8309, 0.0005], ["Si", 0.9989, 0.9982, 0.0018], ["Si", 0.1669, 0.3334, 0.0003], ["Si", 0.3342, 0.6661, 0.9999], ["Si", 0.334, 0.1647, 0.9978], ["Si", 0.4978, 0.4992, 0.9998], ["Si", 0.6658, 0.8321, 0.0011], ["Si", 0.5037, 0.9997, 0.0002], ["Si", 0.6703, 0.3331, 0.9994], ["Si", 0.8318, 0.6611, 0.9996], ["Si", 0.8351, 0.1677, 0.0006], ["C", 0.1678, 0.6658, 0.0146], ["C", 0.335, 0.9992, 0.0131], ["C", 0.1678, 0.1661, 0.0134], ["C", 0.3327, 0.4991, 0.0144], ["C", 0.4998, 0.8325, 0.0148], ["C", 0.5013, 0.3328, 0.0126], ["C", 0.667, 0.6651, 0.0136], ["C", 0.8328, 0.9996, 0.0145], ["C", 0.6678, 0.1664, 0.0142], ["C", 0.8342, 0.4983, 0.0146], ["C", 0.9996, 0.8306, 0.0136], ["C", 0.001, 0.3326, 0.0147], ["Si", 0.167, 0.6663, 0.0567], ["Si", 0.3338, 0.9999, 0.0561], ["Si", 0.1674, 0.167, 0.0563], ["Si", 0.333, 0.4999, 0.0566], ["Si", 0.4994, 0.833, 0.0568], ["Si", 0.5002, 0.3331, 0.0558], ["Si", 0.6666, 0.666, 0.0564], ["Si", 0.8329, 0.0001, 0.0568], ["Si", 0.6668, 0.1667, 0.0566], ["Si", 0.8333, 0.4995, 0.0566], ["Si", 0.9997, 0.8322, 0.0564], ["Si", 0.0001, 0.3333, 0.0568], ["C", 0.1667, 0.5, 0.0706], ["C", 0.3333, 0.8333, 0.0706], ["C", 0.1667, 1.0, 0.0706], ["C", 0.3333, 0.3333, 0.0706], ["C", 0.5, 0.6667, 0.0706], ["C", 0.5, 0.1667, 0.0706], ["C", 0.6667, 0.5, 0.0706], ["C", 0.8333, 0.8333, 0.0706], ["C", 0.6667, 1.0, 0.0706], ["C", 0.8333, 0.3333, 0.0706], ["C", 0.0, 0.6667, 0.0706], ["C", 0.0, 0.1667, 0.0706], ["Si", 0.1667, 0.5, 0.1132], ["Si", 0.3333, 0.8333, 0.1132], ["Si", 0.1667, 1.0, 0.1132], ["Si", 0.3333, 0.3333, 0.1132], ["Si", 0.5, 0.6667, 0.1132], ["Si", 0.5, 0.1667, 0.1132], ["Si", 0.6667, 0.5, 0.1132], ["Si", 0.8333, 0.8333, 0.1132], ["Si", 0.6667, 1.0, 0.1132], ["Si", 0.8333, 0.3333, 0.1132], ["Si", 0.0, 0.6667, 0.1132], ["Si", 0.0, 0.1667, 0.1132], ["C", 0.1667, 0.6667, 0.1274], ["C", 0.3333, 0.0, 0.1274], ["C", 0.1667, 0.1667, 0.1274], ["C", 0.3333, 0.5, 0.1274], ["C", 0.5, 0.8333, 0.1274], ["C", 0.5, 0.3333, 0.1274], ["C", 0.6667, 0.6667, 0.1274], ["C", 0.8333, 0.0, 0.1274], ["C", 0.6667, 0.1667, 0.1274], ["C", 0.8333, 0.5, 0.1274], ["C", 0.0, 0.8333, 0.1274], ["C", 0.0, 0.3333, 0.1274], ["Si", 0.1667, 0.6667, 0.1698], ["Si", 0.3333, 0.0, 0.1698], ["Si", 0.1667, 0.1667, 0.1698], ["Si", 0.3333, 0.5, 0.1698], ["Si", 0.5, 0.8333, 0.1698], ["Si", 0.5, 0.3333, 0.1698], ["Si", 0.6667, 0.6667, 0.1698], ["Si", 0.8333, 0.0, 0.1698], ["Si", 0.6667, 0.1667, 0.1698], ["Si", 0.8333, 0.5, 0.1698], ["Si", 0.0, 0.8333, 0.1698], ["Si", 0.0, 0.3333, 0.1698], ["C", 1.0, 0.5, 0.1839], ["C", 0.1667, 0.8333, 0.1839], ["C", 0.0, 0.0, 0.1839], ["C", 0.1667, 0.3333, 0.1839], ["C", 0.3333, 0.6667, 0.1839], ["C", 0.3333, 0.1667, 0.1839], ["C", 0.5, 0.5, 0.1839], ["C", 0.6667, 0.8333, 0.1839], ["C", 0.5, 1.0, 0.1839], ["C", 0.6667, 0.3333, 0.1839], ["C", 0.8333, 0.6667, 0.1839], ["C", 0.8333, 0.1667, 0.1839], ["Si", 1.0, 0.5, 0.2264], ["Si", 0.1667, 0.8333, 0.2264], ["Si", 0.0, 0.0, 0.2264], ["Si", 0.1667, 0.3333, 0.2264], ["Si", 0.3333, 0.6667, 0.2264], ["Si", 0.3333, 0.1667, 0.2264], ["Si", 0.5, 0.5, 0.2264], ["Si", 0.6667, 0.8333, 0.2264], ["Si", 0.5, 1.0, 0.2264], ["Si", 0.6667, 0.3333, 0.2264], ["Si", 0.8333, 0.6667, 0.2264], ["Si", 0.8333, 0.1667, 0.2264], ["C", 0.1667, 0.6667, 0.2406], ["C", 0.3333, 0.0, 0.2406], ["C", 0.1667, 0.1667, 0.2406], ["C", 0.3333, 0.5, 0.2406], ["C", 0.5, 0.8333, 0.2406], ["C", 0.5, 0.3333, 0.2406], ["C", 0.6667, 0.6667, 0.2406], ["C", 0.8333, 0.0, 0.2406], ["C", 0.6667, 0.1667, 0.2406], ["C", 0.8333, 0.5, 0.2406], ["C", 0.0, 0.8333, 0.2406], ["C", 0.0, 0.3333, 0.2406], ["H", 0.1667, 0.6667, 0.2647], ["H", 0.3333, 0.0, 0.2647], ["H", 0.1667, 0.1667, 0.2647], ["H", 0.3333, 0.5, 0.2647], ["H", 0.5, 0.8333, 0.2647], ["H", 0.5, 0.3333, 0.2647], ["H", 0.6667, 0.6667, 0.2647], ["H", 0.8333, 0.0, 0.2647], ["H", 0.6667, 0.1667, 0.2647], ["H", 0.8333, 0.5, 0.2647], ["H", 0.0, 0.8333, 0.2647], ["H", 0.0, 0.3333, 0.2647], ["O", 0.9081, 0.8118, 0.7446], ["Ta", 0.6703, 0.8214, 0.878], ["Ta", 0.3465, 0.1707, 0.9191], ["O", 0.8434, 0.1805, 0.9635], ["Ti", 0.6606, 0.1142, 0.7512], ["O", 0.6877, 0.8478, 0.6531], ["O", 0.0323, 0.8671, 0.6975], ["O", 0.0081, 0.3782, 0.7596], ["N", 0.0951, 0.1411, 0.7831], ["Ti", 0.3661, 0.5089, 0.9338], ["N", 0.835, 0.8438, 0.7942], ["O", 0.8339, 0.3219, 0.917], ["O", 0.8472, 0.6873, 0.6512], ["O", 0.1772, 0.6986, 0.8564], ["O", 0.4794, 0.2852, 0.8609], ["Ti", 0.6656, 0.1529, 0.9333], ["O", 0.2129, 0.1523, 0.7179], ["Ta", 0.7597, 0.8525, 0.7529], ["O", 0.8076, 0.8407, 0.9092], ["O", 0.7946, 0.9346, 0.7074], ["N", 0.8044, 0.1645, 0.6566], ["Ta", 0.9156, 0.7041, 0.7797], ["O", 0.2373, 0.9917, 0.7616], ["Ta", 0.6128, 0.49, 0.7214], ["O", 0.0307, 0.7623, 0.8154], ["O", 0.6632, 0.3314, 0.65], ["O", 0.655, 0.8334, 0.9644], ["O", 0.9223, 0.4558, 0.7093], ["O", 0.7641, 0.0297, 0.7621], ["Ta", 0.3362, 0.1186, 0.8389], ["O", 0.6254, 0.4706, 0.8187], ["Ti", 0.0738, 0.3219, 0.7914], ["O", 0.0088, 0.9968, 0.6539], ["O", 0.1971, 0.7215, 0.7076], ["O", 0.4342, 0.49, 0.7099], ["O", 0.6473, 0.6484, 0.8632], ["Ta", 0.9606, 0.0236, 0.8169], ["O", 0.3269, 0.6603, 0.6542], ["O", 0.6875, 0.4831, 0.9067], ["O", 0.5711, 0.6891, 0.7524], ["O", 0.3304, 0.8133, 0.9108], ["Ta", 0.9706, 0.0017, 0.9242], ["Ta", 0.2614, 0.1831, 0.7589], ["N", 0.3325, 0.1597, 0.9595], ["Ta", 0.1651, 0.6807, 0.9353], ["O", 0.9861, 0.9922, 0.9651], ["Ta", 0.3464, 0.8596, 0.8666], ["Ti", 0.5159, 0.8282, 0.9401], ["O", 0.172, 0.4993, 0.9161], ["O", 0.183, 0.3524, 0.6535], ["O", 0.7213, 0.5431, 0.7594], ["O", 0.2958, 0.6787, 0.756], ["Ti", 0.3265, 0.8397, 0.676], ["O", 0.1389, 0.0682, 0.8393], ["Ta", 0.002, 0.5723, 0.8304], ["Ta", 0.2862, 0.8656, 0.7414], ["N", 0.0077, 0.4994, 0.9618], ["Ti", 0.8682, 0.8207, 0.6797], ["O", 0.3462, 0.3478, 0.9127], ["Ta", 0.0817, 0.5408, 0.7329], ["Ta", 0.6725, 0.9793, 0.6827], ["O", 0.6712, 0.2478, 0.7769], ["Ti", 0.1935, 0.0296, 0.6823], ["O", 0.478, 0.9686, 0.7558], ["O", 0.9949, 0.6377, 0.9148], ["O", 0.5053, 0.98, 0.6527], ["O", 0.4801, 0.5027, 0.9632], ["O", 0.1406, 0.0216, 0.911], ["N", 0.8413, 0.4876, 0.8558], ["O", 0.0765, 0.7035, 0.7561], ["O", 0.7275, 0.663, 0.7025], ["N", 0.198, 0.8606, 0.654], ["O", 0.3716, 0.9674, 0.8287], ["Ti", 0.3269, 0.4962, 0.6747], ["O", 0.2147, 0.4936, 0.7126], ["O", 0.6893, 0.3328, 0.9626], ["O", 0.9562, 0.4657, 0.6528], ["O", 0.4987, 0.8541, 0.7016], ["O", 0.0939, 0.4631, 0.8182], ["O", 0.2746, 0.405, 0.7694], ["O", 0.1624, 0.3425, 0.963], ["O", 0.9239, 0.1769, 0.8156], ["Ti", 0.368, 0.5608, 0.7451], ["N", 0.3383, 0.672, 0.9606], ["O", 0.3962, 0.2165, 0.8007], ["O", 0.987, 0.1753, 0.9129], ["O", 0.5005, 0.6793, 0.9134], ["O", 0.525, 0.001, 0.963], ["O", 0.4786, 0.509, 0.6525], ["O", 0.5092, 0.8354, 0.8612], ["O", 0.167, 0.815, 0.9635], ["O", 0.824, 0.6384, 0.963], ["O", 0.5316, 0.1758, 0.9157], ["Ta", 0.6601, 0.4726, 0.8632], ["O", 0.7074, 0.1505, 0.7096], ["O", 0.471, 0.3381, 0.752], ["Ti", 0.6009, 0.3695, 0.7857], ["Ti", 0.8188, 0.5062, 0.9353], ["O", 0.6535, 0.3621, 0.7038], ["O", 0.8202, 0.9463, 0.8534], ["O", 0.3262, 0.0238, 0.8795], ["O", 0.3166, 0.1596, 0.6534], ["Ta", 0.7953, 0.327, 0.6772], ["Ta", 0.0078, 0.3442, 0.9359], ["O", 0.6462, 0.9845, 0.9131], ["O", 0.3311, 0.9851, 0.7049], ["O", 0.8801, 0.5173, 0.7947]]}, "definitions": "The barrier for holes is the channel's valence edge less the insulator's, and that for electrons is the insulator's conduction edge less the channel's. By our own rule, the glass's valence edge passes over one filled level for every 20 anions, which in oxides usually puts it 0.2 to 0.7 eV under the highest, and with nitrogen can put it further. Its conduction edge passes over up to as many empty levels that are spread over fewer than ten atoms.", "notes_on_the_results": {"known_limit": "Against 12 measured cases on GaN and SiC, ten of this method's conduction edges were within about 0.8 eV, as often high as low. MgO's was about 3 eV too low, and that of an oxide of Al and Ti 1.5 eV too high. So a change in the barrier for electrons between insulators was no better than predicting none. "}, "run_times": ["r²SCAN and HSE06 on the channel's crystal (8 atoms): 8 s on 16 vCPUs (Intel Xeon).", "melt, quench and vibrations of the glass with PET-MAD, 6 runs (102 atoms): 903 to 2,174 s each on 4 vCPUs (AMD EPYC, Intel Xeon).", "r²SCAN relaxation of the glass in the DFT code, 6 runs (102 atoms): 172 to 841 s each on 16 vCPUs (AMD EPYC, Intel Xeon).", "levels of the glass in the DFT code, once with HSE06 and twice with dielectric-dependent PBE0, 6 runs (102 atoms): 287 to 978 s each on 16 vCPUs (AMD EPYC, Intel Xeon).", "melt and quench of the insulator on the channel with PET-MAD, 10 runs (275 atoms): 921 to 2,234 s each on 16 vCPUs (AMD EPYC, Intel Xeon).", "r²SCAN relaxation of the stack in the DFT code, 10 runs (371 atoms): 203 to 427 s each on 16 vCPUs (AMD EPYC, Intel Xeon)."]}